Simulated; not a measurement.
{"formula": "Y2MgC", "space_group": "P6_3/mmc", "property": "orbital make-up of the electronic states", "method": {"name": "r²SCAN, with Löwdin's projections of the states", "program": "our DFT code", "known_error": "In our tests on 61 crystals, our DFT code and VASP agreed within 0.05 eV on a centre and 1 point on a share nine times in ten, but another choice of orbitals often changes a share by 10 to 60% of itself, and typically moves a centre by 0.1 eV, or by 0.3 for an early metal's d and 0.7 for a metal's p."}, "notes": ["Our DFT code projects the states on free atoms' orbitals, made orthogonal by Löwdin's method, and our own script averages over energy, so counts and shares are approximate.", "A shell's centre is the mean energy of the middle 80% of its filled states, over all its element's atoms, and its marks are the means around their 10% and 90% points. Its count includes its share of the bonds, so a formally empty shell has one too.", "Energies are from the Fermi level, and states are counted down to −17 eV. A shell may have gaps between its marks, so its centre is a mean and needn't be a level. Weight in a distant band can pull a mark far out, and the centre too.", "Densities of states are of both spins, and are converged to about 5%, except beside narrow peaks and in dips. Those at the Fermi level are averaged over about 0.1 eV, so beside a steep edge they take in its tail.", "The rest of the states lies in shells that aren't named, such as most elements' outer s, or in no orbital, as between the atoms. Most metals' empty p shells aren't projected on, so their neighbours' counts and shares take in part of that weight.", "The d shell of Y is wide enough to take in part of the neighbours' states, so its weight in the filled states and at the Fermi level can be too high."], "caution": "The crystal's structure or ground state is in some doubt; see the notes after the results.", "structure": {"cell": {"a": 3.585, "c": 17.239}, "sites": [["Y", "4f", "1/3", "2/3", 0.5783], ["Mg", "2c", "1/3", "2/3", 0.25], ["C", "2a", 0, 0, 0]], "relaxed_in": "r²SCAN", "starting_structure": "a calculated one from the Alexandria database"}, "values": {"filled_shells": {"Y 4d": {"electrons_per_atom": 2.0, "centre_eV": null, "lower_mark_eV": null, "upper_mark_eV": -0.3}, "C 2p": {"electrons_per_atom": 3.4, "centre_eV": -1.79, "lower_mark_eV": -2.9, "upper_mark_eV": -1.0}}, "states_at_the_fermi_level_per_eV_per_atom": 0.43, "mean_states_per_eV_per_atom_in_ranges_from_the_fermi_level": {"−1.5 to 0 eV": 0.69, "−0.3 to 0 eV": 0.71, "0 to 0.3 eV": 0.29, "0 to 1.5 eV": 0.54}, "shares_at_the_fermi_level_percent": {"Y 4d": 59, "C 2p": 6, "the rest": 35}, "states_at_the_fermi_level_per_eV_per_atom_of_its_element": {"Y 4d": 0.51, "C 2p": 0.11}}, "ground_state": {"method": "r²SCAN", "program": "our DFT code", "energy_above_hull_meV_per_atom": 27, "magnetic_order": "antiferromagnetic"}, "notes_on_the_results": {"notes": ["Part of Y 4d lies far down, among the s bands, which pull its lower mark down to −6.5 eV, and can pull its centre too, which comes out at −1.79 eV, so neither is given as a value.", "Within 1.5 eV of the Fermi level the density of states, per eV and atom and averaged over about 0.1 eV, is highest (1.69) at −1.30 eV. It stays above half of that from −1.73 to −1.18 eV, which reaches beyond those 1.5 eV. Within 1.5 eV of the Fermi level it is lowest (0.20) at −0.95 eV.", "The remaining notes are on the crystal's structure and ground state.", "Only some starts reach its moments, and DFT often gives such a metal moments that the real one lacks, so this one's may not be real."]}, "run_times": {"this_property": ["Our DFT code, r²SCAN single point with density of states (8 atoms, 363 k-points, 1,764-point k-mesh for the density of states, spin-polarised): 30 s on 16 vCPUs (AMD EPYC)."]}}